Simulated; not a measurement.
{"formula": "Cs2IrBr2F4", "space_group": "I4/mmm", "property": "magnetic ground state among collinear orders", "method": {"name": "r²SCAN+rVV10", "program": "The DFT code, and the DFT code for spin–orbit coupling, in r²SCAN's locally collinear form", "known_error": "On insulators without a U in our tests, it told rightly whether a magnet has a net moment or is an antiferromagnet in 124 of 135, missed measured ordered moments by 0.4 μB on average, and gave an order to 9 of 22 that really have none. Its competing phases and elements may have used any of our builds. Put on one zero, their energies agreed within 0.13 meV per atom in nine of ten, but about one magnetic run in fifty ended in another state."}, "notes": ["The moments are spins alone, and a site's is that within a sphere whose radius is about 0.4 of its atom's shortest bond. That holds only a third to three quarters of a 4d or 5d ion's spin.", "The values with spin–orbit coupling rest on a further run, with no atom moved and the spins started along c. All the others leave it out.", "Without a U, the gap in r²SCAN+rVV10 of a compound with moments on an open d shell can be several times too narrow.", "The magnetic orders were compared without spin–orbit coupling, which is strong on Ir, and can change which is lowest."], "caution": "Some of these results are doubtful; see the notes after them.", "values": {"magnetic_order": "ferromagnetic", "kind_of_order_is_decided_in_this_method": false, "net_moment_μB_per_formula_unit": 1.0, "magnetisation_T": 0.055, "site_moments_μB": {"Ir": 0.52, "F": 0.06}, "with_spin_orbit": {"sizes_of_spin_moments_μB": {"Ir": 0.25}, "net_spin_moment_μB_per_formula_unit": 0.44}, "without_it_on_the_same_k_points": {"sizes_of_spin_moments_μB": {"Ir": 0.53}, "net_spin_moment_μB_per_formula_unit": 1.0}, "list_of_orders": [{"order": "spins opposed in half of the Ir–Ir pairs at 6.55 Å and half at 7.11 Å", "energy_meV_per_magnetic_atom": -0.1}, {"order": "spins opposed in all of the Ir–Ir pairs at 6.55 Å and none at 7.11 Å", "energy_meV_per_magnetic_atom": 0.0}, {"order": "spins opposed in half of the Ir–Ir pairs at 6.55 Å and all at 7.11 Å", "energy_meV_per_magnetic_atom": 0.0}, {"order": "parallel spins", "energy_meV_per_magnetic_atom": 0}]}, "structure": {"cell": {"a": 7.114, "c": 8.395}, "sites": [["Cs", "4d", 0, 0.5, 0.25], ["Ir", "2a", 0, 0, 0], ["Br", "4e", 0, 0, 0.296], ["F", "8h", 0.1926, 0.1926, 0]], "relaxed_in": "r²SCAN+rVV10", "starting_structure": "a calculated one, made by putting other elements into a structure from the Materials Project or the Crystallography Open Database and relaxing it with the learned potential PET-OMat"}, "ground_state": {"method": "r²SCAN+rVV10", "program": "The DFT code, and the DFT code for spin–orbit coupling, in r²SCAN's locally collinear form", "energy_above_hull_meV_per_atom": 21}, "notes_on_the_results": {"notes": ["By their coarse meshes of k-points, the list's energies can be several meV off.", "The lowest orders that were compared lie within 1 meV per magnetic atom of each other, so in this method the crystal would order only below about 10 K, if at all, unless other pairs of spins couple more strongly.", "The magnetic order is undecided, since the lowest states are too close to rank with confidence. One of them has opposed spins and no net moment, and the values are for another.", "This is the lowest state found from nine collinear starts. The list's distances and energies, per Ir, are from rougher runs with fewer k-points, on the structure relaxed from parallel spins. With the full k-points, and relaxed only where that promised a gain, the best other state lies within 0.1 meV per Ir of it. The gap depends on the order: in r²SCAN+rVV10 and on the same k-points, another state, with opposed spins and no net moment, has a gap that is 0.09 eV wider. The list leaves out the state without moments, which lies at +385.", "The two runs' gaps are 0.53 eV with the coupling and 0.56 eV without it, and the gap that is given adds that change to the ground state's own.", "With spin–orbit coupling, Ir's spin density can point many ways within each atom, and r²SCAN has no unique form for that. The run with it takes the locally collinear form, which follows the spin's direction at each point. The gap and Ir's spin can depend strongly on that choice, and on the code. The projected form, which is the DFT code's default and takes only the spin along one axis, tends to give narrower gaps, and the multicollinear form wider ones. None is known to be the most accurate.", "The integral of the spin density's size, whatever its direction, is 1.09 μB per formula unit with the coupling and 1.10 without it."]}}